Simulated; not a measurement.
{"formula": "MgHf4S8", "space_group": "C2/m", "property": "band gap", "method": {"name": "HSE06, without phonons or spin–orbit coupling", "program": "dft", "known_error": "In our tests HSE06 closed several narrow gaps, of up to 0.3 eV, and an optical one of 0.75 eV. A zero can also be false where the real crystal has a lower symmetry."}, "notes": ["The calculation keeps the crystal's symmetry, so it could miss a gap that needs orbitals or charges to order, or atoms to pair."], "caution": "The crystal's structure or ground state is in some doubt; see the notes after the results.", "structure": {"cell": {"a": 12.427, "b": 7.2, "c": 8.743, "beta": 134.63}, "sites": [["Mg", "2a", 0, 0, 0], ["Hf", "4h", 0, 0.2575, 0.5], ["Hf", "4i", 0.2637, 0, 0.5224], ["S", "4i", 0.0275, 0, 0.7297], ["S", "4i", 0.4587, 0, 0.2536], ["S", "8j", 0.2124, 0.2427, 0.2567]], "relaxed_in": "r²SCAN", "starting_structure": "a calculated one from the Alexandria database"}, "values": {"band_gap_eV": 0.0}, "ground_state": {"method": "r²SCAN", "program": "dft", "energy_above_hull_meV_per_atom": 11, "band_gap_eV": 0.0, "band_gap_with_spin_orbit_eV": 0.0, "magnetic_order": "none"}, "notes_on_the_results": {"notes": ["The remaining notes are on the crystal's structure and ground state.", "Learned potentials relaxed some other structures of this formula and put them higher, and DFT didn't calculate them, so one may still be lower."]}, "run_times": {"this_property": ["HSE06 single point with band energies (13 atoms, 63 k-points, bands at 9 k-points): 43 s on 16 vCPUs (AMD EPYC)."]}}